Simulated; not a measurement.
{"formula": "KMgTiCl6", "space_group": "C2/c", "property": "relaxed structure and formation energy", "method": {"name": "r²SCAN+U+rVV10 (U = 1.4 eV on Ti)", "program": "dft", "known_error": "On oxides and halides with a U in our tests, it missed measured formation enthalpies by 0.03 eV per atom and volumes by 2% on average. Its competing phases and elements may have used any of our builds. Put on one zero, their energies agreed within 0.13 meV per atom in nine of ten, but about one magnetic run in fifty ended in another state."}, "notes": ["A learned potential took the relaxation's first steps, and DFT finished it. No distortion of lower symmetry was looked for, except any that an order of spins or orbitals brings, so the crystal may be unstable against one.", "The hull is built from a list of measured and predicted phases of these elements, in the same method. Most of those were relaxed by a learned potential and then loosely by DFT, which in a few left the potential's cell as it was.", "The energies of the metals with a U, and of O₂, F₂ and Cl₂, each have a shift that is fitted to measured formation enthalpies.", "A label such as Cl1 counts that element's sites, in the structure's order.", "The crystal's structure is within 0.1 Å of space group P-31c.", "The formation energy is relative to bcc K, hcp Mg, Ti's fitted energy and Cl₂'s fitted energy.", "Our list of phases has no other structure of this formula, so none was compared.", "In our tests on five chlorides and bromides, the gap in r²SCAN with a U was up to 1.5 eV too narrow.", "r²SCAN+U+rVV10 can choose the wrong magnetic order, or give one to a crystal that really has none.", "A U can give moments to a compound with one d electron that really has none, as it does the metal SrVO₃, and VO₂, whose ions really pair.", "With a U, an order of the d orbitals can distort a crystal far more than it really does."], "caution": "Some of these results are doubtful; see the notes after them.", "structure": {"cell": {"a": 6.419, "b": 11.102, "c": 13.423, "beta": 90.18}, "sites": [["K", "4a", 0, 0, 0], ["Mg", "4e", 0, 0.3298, 0.25], ["Ti", "4e", 0, 0.6657, 0.25], ["Cl", "8f", 0.1297, 0.4985, 0.8536], ["Cl", "8f", 0.1789, 0.1876, 0.8539], ["Cl", "8f", 0.1903, 0.184, 0.3558]], "relaxed_in": "r²SCAN+U+rVV10 (U = 1.4 eV on Ti)", "before_relaxation": {"source": "a calculated one from the Alexandria database", "space_group": "P-31c", "cell": {"a": 6.494, "c": 13.933}, "sites": [["K", "2b", 0, 0, 0], ["Mg", "2c", "1/3", "2/3", 0.25], ["Ti", "2d", "2/3", "1/3", 0.25], ["Cl", "12i", 0.009, 0.379, 0.649]]}}, "values": {"formation_energy_eV_per_atom": -2.076, "energy_above_hull_meV_per_atom": 3, "band_gap_eV": 1.77, "gap_is_direct": true, "least_direct_gap_eV": 1.77, "density_g_per_cm3": 2.25, "volume_Å3_per_atom": 26.57, "magnetic_order": "ferromagnetic", "kind_of_order_is_decided_in_this_method": false, "net_moment_μB_per_formula_unit": 1.0, "dimensions_of_bonding": 3, "is_polar": false, "nearest_neighbours_Å": {"Ti–Cl": 2.43, "Mg–Cl": 2.47, "K–Cl": 3.07}, "neighbours": {"K": "6 Cl (2 at 3.07 and 4 at 3.08 Å) [KCl₆ octahedron, angles 83 to 97°]", "Mg": "6 Cl (2 at 2.47 and 4 at 2.50 Å) [MgCl₆ octahedron, angles 81 to 98°]", "Ti": "6 Cl (2 at 2.43, 2 at 2.44 and 2 at 2.46 Å) [TiCl₆ octahedron, angles 83 to 97°]", "Cl1": "1 Ti at 2.44 Å, 1 Mg at 2.50 Å and 1 K at 3.08 Å", "Cl2": "1 Ti at 2.43 Å, 1 Mg at 2.50 Å and 1 K at 3.08 Å", "Cl3": "1 Ti at 2.46 Å, 1 Mg at 2.47 Å and 1 K at 3.07 Å"}, "shortest_distances_of_other_pairs_Å": {"Mg–Ti": 3.69}, "lowest_mixture_of_other_formulas": [{"formula": "K3TiCl6", "space_group": "P2_1/c", "share_of_atoms": 0.37, "formation_energy_eV_per_atom": -2.157, "structure_is_from": "the Materials Project"}, {"formula": "MgCl2", "space_group": "R-3m", "share_of_atoms": 0.333, "formation_energy_eV_per_atom": -2.155, "structure_is_from": "the Materials Project"}, {"formula": "TiCl3", "space_group": "P-1", "share_of_atoms": 0.296, "formation_energy_eV_per_atom": -1.898, "structure_is_from": "the Materials Project"}], "energy_above_that_mixture_meV_per_atom": 3}, "notes_on_the_results": {"notes": ["The lowest orders that were compared lie within 1 meV per magnetic atom of each other, so in this method the crystal would order only below about 10 K, if at all, unless other pairs of spins couple more strongly.", "The crystal's relaxation began in space group P-31c with 18 atoms in the primitive cell, and didn't keep that symmetry.", "Through its 6 Cl, Mg shares edges with 3 Ti. Through its 6 Cl, Ti shares edges with 3 Mg. That count leaves out K.", "The magnetic order is undecided, since the lowest states are too close to rank with confidence.", "Occupations of the d shells' natural orbitals, out of 1 for each spin, with U = 1.4 eV on Ti: Ti, majority 0.99, 0.26, 0.24, 0.10 × 2 and minority 0.23, 0.22, 0.09 × 2, 0.06.", "The electrons with a U may settle in several states, and this is the lowest that a search found in this cell. The orbitals with a U have less symmetry than the starting structure, and the atoms were free to follow.", "The band gap is direct, at a point near k = (0.49, 0.04, 0.39). Both edges of the gap belong to the majority spin. Here k is in the reciprocal axes of the conventional cell."]}, "run_times": {"relaxation_and_ground_state": ["The learned potential PET-MAD, first guess at the structure, which DFT may not use (18 atoms): 17 s on 4 vCPUs (Intel Xeon).", "r²SCAN+U+rVV10 single point, 5 runs (18 atoms): from 20 s (12 k-points, spin-polarised, light settings) to 40 s (32 k-points, spin-polarised) on 4 vCPUs (Intel Xeon), summing to 2.7 min.", "r²SCAN+U+rVV10 single point, 14 runs (spin-polarised): from 6 s (18 atoms, 24 k-points, light settings) to 31 s (36 atoms, 12 k-points, light settings) on 16 vCPUs, summing to 3.7 min.", "r²SCAN+U+rVV10 search for the lowest filling of the orbitals, 3 runs (18 atoms, spin-polarised, light settings): from 45 s to 14 min (both of those: 9 k-points) on 4 vCPUs (Intel Xeon), summing to 25 min.", "r²SCAN+U+rVV10 relaxation, 5 runs (18 atoms, spin-polarised): from 12 s (24 k-points, 5 steps) to 62 s (96 k-points, 2 steps) on 16 vCPUs, summing to 2.9 min.", "r²SCAN+U+rVV10 single point with band energies, 3 runs (18 atoms, 96 k-points, spin-polarised): from 10 s (bands at 17 k-points) to 47 s (bands at 50 k-points) on 16 vCPUs, summing to 82 s.", "Together these used 4.0 vCPU-hours."]}}